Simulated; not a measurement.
{"formula": "NaGeTaO5", "space_group": "C2/c", "property": "lattice thermal conductivity", "of": {"temperature_K": 300}, "method": {"name": "the phonons' Boltzmann equation with three-phonon, four-phonon and isotope scattering, and wave-like tunnelling between branches, on forces from r²SCAN", "program": "The DFT code, phono3py 4.13 and FourPhonon 1.3, with our own scripts for the force constants", "known_error": "In our test of r²SCAN near 300 K on 7 crystals with such strongly damped phonons, it was typically a factor of 1.4 from the measured value, and mostly too low."}, "notes": ["The conductivity is a mean over directions, for the perfect lattice as it is at 0 K, whether or not that survives to this temperature.", "The force constants were fitted to the forces in 86 randomly displaced supercells, with Born charges found by perturbation theory with r²SCAN.", "The strongest bonds set the cubic forces' share, which says little of a loosely held atom.", "The carriers' medians are weighted by the heat that each mode carries, and that of the free path needn't be the product of the other two. These medians follow whichever modes still carry the heat, so more scattering can raise them.", "Branches are counted from the lowest at each wavevector.", "The phonons' mesh has 490 wavevectors, and a listed mode's share of the heat is that of all its equivalent wavevectors together. The modes nearest Γ also stand for the longer waves that the mesh misses, so their shares, and those of the lowest frequencies, depend on the mesh. The four-phonon rates are sampled at random, so the lifetime and share of a mode that is scattered mostly that way can be far off.", "Tunnelling between branches is in the conductivity, and is left out of the shares of the heat and of the medians.", "An element's sites are numbered in the order in which the structure lists them.", "Wavevectors q are in the reciprocal axes of the conventional cell. After ≡ comes the shortest equivalent one.", "The values leave out spin–orbit coupling.", "The remaining notes are on the crystal's structure and ground state.", "In a wide-gap oxide of Ti, V, Nb, Ta, Mo or W, the gap in r²SCAN is typically 0 to 15% below the measured edge of absorption, by our tests."], "caution": "Some of these results are doubtful; see the notes after them.", "values": {"conductivity_W_per_m_K": 2.5, "conductivity_by_axis_W_per_m_K": {"a": 2.2, "b": 1.9, "c": 3.3}, "principal_conductivities_W_per_m_K": [1.9, 2.2, 3.4], "isotopically_pure_conductivity_W_per_m_K": 2.5, "conductivity_in_100_nm_grains_W_per_m_K": 2.2, "conductivity_by_axis_within_one_100_nm_grain_W_per_m_K": {"a": 2.0, "b": 1.6, "c": 2.9}, "frequency_below_which_heat_is_carried_in_100_nm_grains_cm-1": {"50%": 78, "90%": 509}, "percent_of_heat_by_the_lowest_three_branches_in_100_nm_grains": 51, "lattice_thermal_diffusivity_mm2_per_s": 1.0, "isochoric_heat_capacity_MJ_per_m3_K": 2.44, "heat_carriers": {"median_free_path_nm": 6.7, "median_speed_km_per_s": 2.8, "median_lifetime_ps": 2.4, "percent_of_heat_capacity_that_carries_half_the_heat": 1.6}, "frequency_below_which_heat_is_carried_cm-1": {"50%": 59, "90%": 467}, "percent_of_heat_by_frequency_cm-1": {"0 to 100": 61, "100 to 200": 13, "200 to 300": 8, "300 to 400": 6, "400 to 500": 4, "500 to 600": 3, "600 to 700": 5, "over 700": 1}, "percent_of_heat_by_branch": {"1": 18, "2": 26, "3": 13, "4": 2, "5": 2, "6": 3, "7 to 48": 36}, "modes_that_carry_the_most_heat": [{"branch": 3, "at": "q = (0, 0, 1/7)", "equivalent_wavevectors": 2, "frequency_cm-1": 44, "speed_km_per_s": 5.9, "lifetime_ps": 11, "percent_of_heat": 2.7}, {"branch": 3, "at": "q = (0, 1/5, 0)", "equivalent_wavevectors": 2, "frequency_cm-1": 46, "speed_km_per_s": 5.9, "lifetime_ps": 8.7, "percent_of_heat": 2.4}, {"branch": 3, "at": "q = (1/7, 0, −1/7)", "equivalent_wavevectors": 2, "frequency_cm-1": 43, "speed_km_per_s": 5.8, "lifetime_ps": 9.6, "percent_of_heat": 2.4}, {"branch": 2, "at": "q = (0, 0, 1/7)", "equivalent_wavevectors": 2, "frequency_cm-1": 27, "speed_km_per_s": 4.2, "lifetime_ps": 19, "percent_of_heat": 2.4}, {"branch": 2, "at": "q = (0, 1/5, 0)", "equivalent_wavevectors": 2, "frequency_cm-1": 23, "speed_km_per_s": 2.8, "lifetime_ps": 35, "percent_of_heat": 2.2}, {"branch": 2, "at": "q = (0, 1/5, 1/7)", "equivalent_wavevectors": 4, "frequency_cm-1": 39, "speed_km_per_s": 4.2, "lifetime_ps": 8.4, "percent_of_heat": 1.9}, {"branch": 2, "at": "q = (1/7, 0, 0)", "equivalent_wavevectors": 2, "frequency_cm-1": 24, "speed_km_per_s": 3.0, "lifetime_ps": 21, "percent_of_heat": 1.4}, {"branch": 2, "at": "q = (1/7, 1/5, −1/7)", "equivalent_wavevectors": 4, "frequency_cm-1": 41, "speed_km_per_s": 3.4, "lifetime_ps": 9.3, "percent_of_heat": 1.4}], "heat_capacity_weighted_anharmonic_linewidth_percent_of_frequency": 4.8, "cubic_forces_at_classical_thermal_displacements_percent_of_harmonic": 16, "four_phonon_percent_of_heat_carrying_phonons_scattering": 21, "tunnelling_percent_of_conductivity": 19}, "structure": {"cell": {"a": 6.851, "b": 8.914, "c": 7.412, "beta": 114.89}, "sites": [["Na", "4e", 0, 0.3264, 0.25], ["Ge", "4e", 0, 0.6823, 0.25], ["Ta", "4a", 0, 0, 0], ["O", "4e", 0, 0.0665, 0.25], ["O", "8f", 0.0976, 0.2058, 0.6118], ["O", "8f", 0.1957, 0.4391, 0.911]], "relaxed_in": "r²SCAN", "starting_structure": "a measured one from the Crystallography Open Database"}, "ground_state": {"method": "r²SCAN", "program": "dft", "energy_above_hull_meV_per_atom": 0, "magnetic_order": "none"}, "notes_on_the_results": {"notes": ["The direction of the lowest principal value lies along b.", "The conductivity would be 28% higher without four-phonon scattering, and 1% lower in the relaxation-time approximation.", "Our own correction for the longest sound waves, which phono3py's mesh samples poorly, gives 10% of the conductivity.", "The grains' walls are taken to scatter every phonon. The conductivity in grains includes 0.48 W/(m K) of tunnelling, which was calculated again with the walls' scattering added to the modes' widths. The values by axis within one grain include tunnelling.", "Tunnelling isn't calculated again for the mean values without four-phonon scattering and with one isotope of each element, but is held at 0.48 W/(m K).", "By the fitted force constants, the lowest optical mode at Γ is 68 cm⁻¹, with 71% of its kinetic energy on O (46% on O3 and 18% on O2) and 22% on Ge; and the lowest mode of the waves that double the cell, at the zone-boundary point q = (1, 0, 0) ≡ (0, 1, 0), is 23 cm⁻¹, with 61% of its kinetic energy on Ta, 27% on Na and 11% on O. Under 40 cm⁻¹ the fit can be off by tens of cm⁻¹, and can hide a weak instability. A mode can be low because its atoms are heavy, so these shares needn't show which atom is held most loosely.", "At 300 K its phonons are strongly damped. Heat then also shifts their frequencies, which is left out, and can change the value by a third or more.", "A separate calculation of its harmonic spectrum, by frozen waves, found no imaginary mode at its own wavevectors."]}, "run_times": {"this_property": ["Drawing of randomly displaced supercells: 2 s on 4 vCPUs (AMD EPYC).", "r²SCAN single point, 72 runs: from 7 s (64 atoms, 6 k-points) to 19 s (80 atoms, 9 k-points) on 16 vCPUs (AMD EPYC), summing to 14 min.", "r²SCAN single point, 18 runs: from 13 s (48 atoms, 6 k-points) to 21 s (48 atoms, 2×2×2 k-mesh) on 4 vCPUs (AMD EPYC), summing to 5.1 min.", "r²SCAN DFPT permittivity and Born charges with their ground state (16 atoms, 48 k-points, further k-points of its own for the field's response): 20 s on 16 vCPUs (AMD EPYC).", "phono3py and FourPhonon, phonon Boltzmann transport with three-phonon scattering and randomly sampled four-phonon processes, after a fit of force constants to given forces (16 atoms, 490 three-phonon q-points): 7.6 min on 16 vCPUs (AMD EPYC).", "Together these used 6.1 vCPU-hours."]}}